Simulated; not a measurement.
{"formula": "Ba2SrMg", "space_group": "P4mm", "property": "relaxed structure and formation energy", "method": {"name": "r²SCAN", "program": "dft", "known_error": "On alloys and other crystals with few anions or none in our tests, it missed measured formation enthalpies by 0.05 eV per atom and volumes by 1.5% on average. Its competing phases and elements may have used any of our builds. Put on one zero, their energies agreed within 0.13 meV per atom in nine of ten, but about one magnetic run in fifty ended in another state."}, "notes": ["A learned potential took the relaxation's first steps, and DFT finished it. No distortion of lower symmetry was looked for, except any that an order of spins or orbitals brings, so the crystal may be unstable against one.", "The hull is built from a list of measured and predicted phases of these elements, in the same method. Most of those were relaxed by a learned potential and then loosely by DFT, which in a few left the potential's cell as it was.", "The states at the Fermi level are averaged over about 0.1 eV.", "A label such as Ba1 counts that element's sites, in the structure's order.", "The formation energy is relative to bcc Ba, fcc Sr (ferromagnetic in r²SCAN, unlike the real metal; the moments lower that metal by about 8 meV per Sr atom) and hcp Mg."], "caution": "Some of these results are doubtful; see the notes after them.", "structure": {"cell": {"a": 4.358, "c": 11.042}, "sites": [["Ba", "1a", 0, 0, 0], ["Ba", "1b", 0.5, 0.5, 0.3252], ["Sr", "1a", 0, 0, 0.6299], ["Mg", "1b", 0.5, 0.5, 0.8028]], "relaxed_in": "r²SCAN", "before_relaxation": {"source": "a calculated one from the Alexandria database", "space_group": "P4mm", "cell": {"a": 4.329, "c": 10.83}, "sites": [["Ba", "1a", 0, 0, 0], ["Ba", "1b", 0.5, 0.5, 0.32], ["Sr", "1a", 0, 0, 0.6158], ["Mg", "1b", 0.5, 0.5, 0.7955]]}}, "values": {"formation_energy_eV_per_atom": -0.023, "energy_above_hull_meV_per_atom": 32, "cohesive_energy_eV_per_atom": 1.92, "band_gap_eV": 0.0, "states_at_fermi_level_per_eV_per_atom": 0.89, "unenhanced_sommerfeld_coefficient_mJ_per_K2_per_mol_of_atoms": 2.1, "density_g_per_cm3": 3.06, "volume_Å3_per_atom": 52.44, "magnetic_order": "ferromagnetic", "kind_of_order_is_decided_in_this_method": false, "net_moment_μB_per_formula_unit": 0.23, "dimensions_of_bonding": 3, "is_polar": true, "nearest_neighbours_Å": {"Sr–Mg": 3.63, "Ba–Mg": 3.77, "Ba–Ba": 4.36}, "neighbours": {"Ba1": "4 Mg at 3.77 Å, 1 Sr at 4.09 Å and 8 Ba (4 at 4.36 and 4 at 4.73 Å)", "Ba2": "8 Ba (4 at 4.36 and 4 at 4.73 Å) and 4 Sr at 4.56 Å", "Sr": "4 Mg at 3.63 Å, 5 Ba (1 at 4.09 and 4 at 4.56 Å) and 4 Sr at 4.36 Å", "Mg": "4 Sr at 3.63 Å and 4 Ba at 3.77 Å"}, "lowest_mixture_of_other_formulas": [{"formula": "Ba13Sr2", "space_group": "P-1", "share_of_atoms": 0.574, "formation_energy_eV_per_atom": -0.022, "structure_is_from": "Alexandria"}, {"formula": "SrMg2", "space_group": "P6_3/mmc", "share_of_atoms": 0.375, "formation_energy_eV_per_atom": -0.111, "structure_is_from": "the Materials Project"}, {"formula": "BaSr17", "space_group": "C2/m", "share_of_atoms": 0.051, "formation_energy_eV_per_atom": -0.006, "structure_is_by_analogy": true}], "energy_above_that_mixture_meV_per_atom": 32}, "notes_on_the_results": {"notes": ["Another structure of this formula, one from Alexandria in space group P4/mmm, lies 6 meV per atom below the crystal. That structure has a formation energy of −0.028 eV per atom and 52.9 Å³ per atom, and is listed with 4 atoms in its primitive cell. On its own mesh of k-points, that structure's gap is zero in r²SCAN.", "The magnetic order is undecided, since a rougher run with opposed spins, which are slight within the atomic spheres, ended near or below parallel spins and wasn't followed up. DFT often gives a metal weak moments that the real one lacks, so this one's may not be real."]}, "run_times": {"relaxation_and_ground_state": ["The learned potential PET-MAD, first guess at the structure, which DFT may not use (4 atoms): 15 s on 4 vCPUs (AMD EPYC).", "r²SCAN single point, 9 runs: from 8 s (4 atoms, 144 k-points, light settings) to 44 s (8 atoms, 72 k-points, spin-polarised, light settings) on 4 vCPUs (AMD EPYC), summing to 4.6 min.", "r²SCAN relaxation, 2 runs (4 atoms, 196 k-points, 6 steps): 23 s and 1.7 min (spin-polarised) on 4 vCPUs (AMD EPYC).", "r²SCAN relaxation, 2 runs (4 atoms, 968 k-points): 21 s (5 steps) and 50 s (spin-polarised, 4 steps) on 16 vCPUs (AMD EPYC).", "r²SCAN single point with band energies (4 atoms, 968 k-points, bands at 121 k-points, spin-polarised): 26 s on 16 vCPUs (AMD EPYC).", "Together these used 54 vCPU-minutes."]}}